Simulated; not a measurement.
{"formula": "CaLa2Ir2", "space_group": "P4/mbm", "property": "Bader charges", "method": {"name": "r²SCAN, with Bader's analysis of the density", "program": "our DFT code", "known_error": "In our tests on over 100 crystals, our DFT code's and VASP's mean charges of an element differed by 0.01 e in the median, and by about 0.3 e at most, in perchlorates, where our DFT code's match a calculation with all the electrons."}, "notes": ["A Bader charge is not an oxidation state: in a salt it's usually smaller, and in an alloy it also counts how the atoms share the space.", "Our own script averages the atoms' charges, and gives any maximum of the density on a bond between two like atoms of a non-metal or metalloid to those atoms.", "Electrons between the atoms, as in an electride, count as an atom's unless the density has a maximum there.", "The values leave out spin–orbit coupling."], "values": {"mean_charges_e": {"Ca": 1.03, "La": 1.31, "Ir": -1.83}, "mean_basin_volumes_Å3": {"Ca": 17.9, "La": 22.7, "Ir": 31.3}}, "structure": {"cell": {"a": 7.971, "c": 3.964}, "sites": [["Ca", "2a", 0, 0, 0], ["La", "4h", 0.1573, 0.6573, 0.5], ["Ir", "4g", 0.3589, 0.8589, 0]], "relaxed_in": "r²SCAN", "starting_structure": "a calculated one from the Open Quantum Materials Database"}, "ground_state": {"method": "r²SCAN", "program": "our DFT code", "energy_above_hull_meV_per_atom": 55, "magnetic_order": "none"}, "run_times": {"this_property": ["Our DFT code, r²SCAN single point with Bader charges (10 atoms, 350 k-points): 28 s on 4 vCPUs (AMD EPYC)."]}}